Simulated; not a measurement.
{"formula": "SrIrO3", "space_group": "Pnma", "property": "surface energy and work function", "of": {"face": "(0 0 1)", "termination": "2 O, with O at 0.74 Å beneath it as cut"}, "method": {"name": "r²SCAN on a slab", "program": "dft"}, "notes": ["The cut breaks 13.6 Sr–O (2.43 to 2.71 Å) and 9.1 Ir–O (2.03 Å) bonds per nm², besides 4.5 Sr–O (3.18 Å) contacts, for the two new faces together.", "The slab is bare and stoichiometric. A learned potential (PET-OMat) chose its cut and starting positions, from which r²SCAN relaxed it, with its middle held.", "The values leave out spin–orbit coupling.", "The remaining notes are on the crystal's structure and ground state.", "A real form can lie above another if it is made at high pressure or temperature. DFT can also misrank two forms, as r²SCAN puts rutile above anatase, and hcp Co above bcc.", "Without a U, r²SCAN can turn an insulating oxide or halide with moments into a metal.", "r²SCAN can give a metal moments that are too large, or that the real one lacks, and can choose the wrong order."], "caution": "Some of these results are doubtful; see the notes after them.", "structure": {"cell": {"a": 5.593, "b": 7.883, "c": 5.581}, "sites": [["Sr", "4c", 0.0381, 0.25, 0.4932], ["Ir", "4a", 0, 0, 0], ["O", "4c", 0.4876, 0.25, 0.5751], ["O", "8d", 0.208, 0.5386, 0.7078]], "relaxed_in": "r²SCAN", "starting_structure": "a calculated one from the Materials Project", "slab": {"atoms": 40, "thickness_A": 11.2, "surface_cell": {"a": 5.59, "b": 7.88, "gamma": 90.0}}}, "values": {"surface_energy_J_per_m2": null, "work_function_eV": null}, "ground_state": {"method": "r²SCAN", "program": "dft", "energy_above_hull_meV_per_atom": 50, "magnetic_order": "ferromagnetic"}, "notes_on_the_results": {"notes": ["The slab, or the cell that it's set against, may not have kept the crystal's state of spins and orbitals. So its figures are unreliable, and none is given as a value.", "The remaining notes are on the crystal's structure and ground state.", "The crystal lies 50 meV per atom above another structure of this formula, one built by analogy with a form of CaIrO₃, in space group Cmcm.", "The moments vanish in a run with spin–orbit coupling, so the magnetic order that is given may exist only without it."], "on_the_method": {"known_error": "None applies, since it gives no value."}}, "run_times": {"this_property": ["The learned potential PET-OMat, first guess at the structure, which DFT may not use (20 atoms): 10 s on 4 vCPUs (AMD EPYC).", "The learned potential PET-OMat, screening and relaxations of candidate slabs, 4 runs (at most 96 atoms): from 1.7 min (1 face) to 4.9 min (12 faces) on 16 vCPUs (Intel Xeon), summing to 10 min.", "r²SCAN relaxation in a fixed cell, 6 runs (40 atoms, spin-polarised, cell with vacuum): from 14 min (35 k-points, 7 steps) to 30 min (35 k-points, 15 steps) on 16 vCPUs (AMD EPYC), summing to 2.0 h.", "r²SCAN single point, 9 runs (spin-polarised): from 76 s (20 atoms, 840 k-points) to 6.6 min (40 atoms, 70 k-points, cell with vacuum) on 16 vCPUs (AMD EPYC), summing to 34 min.", "Together these used 44 vCPU-hours.", "These runs were for 6 cuts of its faces together."]}}